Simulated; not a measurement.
{"formula": "Y2PI2", "space_group": "P-3m1", "property": "optical response and colour of a metal", "method": {"name": "r²SCAN+rVV10", "program": "dft", "known_error": "In our tests on 21 metals, its reflectance near 633 nm missed the measured one by 4 percentage points in the median, but by 19 to 28 in copper, TiN and AuAl₂, and in an earlier test by 38 in VN."}, "notes": ["The spectrum is that of independent particles, without local fields or spin–orbit coupling. The free electrons' damping isn't calculated, but taken as 0.1 eV. The transitions between bands are smeared by 0.1 eV, and their lifetimes, which would smooth peaks and dips, are left out.", "A reflectance is a flat surface's at normal incidence, and the colour is that of its mirror reflection in daylight. They and ε are means over polarisations. The film is free-standing and has that mean ε, and the sunlight is AM1.5G. The sphere is far smaller than the wavelength, and a value for a range is a mean over photon energy. The dip is the lowest clear local minimum from 390 to 750 nm, and its place is only rough.", "Local fields would change ε most for light polarised perpendicular to its layers.", "The lowest plasmon is taken as the first energy at which ε₁ rises through zero with an ε₂ under 2, or under 5 if that zero is sharp. The strongest peak of energy loss can lie far higher."], "structure": {"cell": {"a": 4.089, "c": 10.541}, "sites": [["Y", "2d", "1/3", "2/3", 0.1409], ["P", "1a", 0, 0, 0], ["I", "2d", "1/3", "2/3", 0.6654]], "relaxed_in": "r²SCAN+rVV10", "starting_structure": "a calculated one from the Alexandria database"}, "values": {"unscreened_plasma_energy_of_free_electrons_eV": 3.11, "least_unscreened_plasma_energy_over_polarisations_eV": 0.6, "polarisation_of_plasmon_and_onset": "across c", "lowest_plasmon_eV": 1.52, "interband_onset_eV": 0.95, "width_of_clear_window_above_plasmon_eV": 0.83, "reflectance_percent": {"450 nm": 34, "550 nm": 23, "633 nm": 15, "650 nm": 14}, "permittivity_at_633_nm": {"ε1": 5.9, "ε2": 0.45}, "dip_in_reflectance": {"wavelength_nm": 740, "reflectance_percent": 11}, "interband_ε2": {"0.5 eV": 0.0, "0.75 eV": 0.12, "1 eV": 0.79, "1.25 eV": 0.8, "1.5 eV": 0.52, "2 eV": 0.34, "3 eV": 4.0, "5 eV": 5.3}, "colour_CIELAB": {"L*": 54, "a*": -5, "b*": -16, "C*": 16}, "sunlight_absorbed_by_an_opaque_piece_percent": 67, "daylight_through_a_10_nm_film_percent": 74, "width_of_hyperbolic_range_eV": 1.07, "absorption_of_a_small_sphere_in_water_um2_per_um3": {"400 to 700 nm": 9.8, "700 to 1350 nm": 18}, "mean_interband_ε2_from_800_to_2500_nm": 0.49}, "ground_state": {"method": "r²SCAN+rVV10", "program": "dft", "energy_above_hull_meV_per_atom": 0, "magnetic_order": "none"}, "notes_on_the_results": {"notes": ["The free electrons' plasma energy is 3.11 eV (3.8 across c and 0.6 along c). The plasmon is given for light polarised across c, where the crystal conducts best. With the transitions between bands, the lowest plasmon lies at 1.52 eV, where that polarisation's ε₁ rises through zero and ε₂, with the free electrons' part, is 1.1. By axis, the lowest plasmons are: 1.52 eV across c and 3.03 eV (a zero at 0.19 eV is too damped) along c.", "Up to 8 eV, the mean ε₂ of the transitions between bands has local peaks of 0.88 at 1.2 eV, 9.2 at 2.7 eV, 9.4 at 5.6 eV and 7.5 at 6.6 eV. For light polarised across c, the ε₂ of the transitions between bands first reaches 1 at 0.95 eV. It stays under 1 from the plasmon up to 2.35 eV, which is a clear window of 0.83 eV.", "At 633 nm, by axis, ε is 3.2 + 0.50i across c and 11 + 0.34i along c. Depending on the polarisation, it reflects 8% across c and 29% along c, a contrast of 21 points.", "Between 0.5 and 5 eV, a small sphere of it in water absorbs with its most prominent peak at 1.23 eV, where its cross-section for each volume is 44 μm² per μm³ and ε is −3.2 + 1.9i for the polarisation that absorbs most. The sphere's plasmon needs ε₁ near −3.5 and a small ε₂.", "From 0.3 eV, the lowest energy that is looked at, to 1.37 eV the crystal is hyperbolic: ε₁ is negative for one polarisation and positive for another, and in both larger in size than ε₂. The loss matters least at 0.70 eV, where ε is −22 + 4.2i across c and 7.3 + 0.10i along c. Its upper end is set by the negative ε₁, and just beyond it ε is −1.4 + 1.4i across c."]}, "run_times": {"this_property": ["r²SCAN+rVV10 single point with independent-particle optics (5 atoms, 432 k-points, 83 bands, k·p interpolation between the k-points): 56 s on 4 vCPUs (Intel Xeon)."]}}